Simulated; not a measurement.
{"formula": "Fr2MnBr6", "space_group": "Fm-3m", "property": "electric field gradients and quadrupole couplings", "method": {"name": "r²SCAN+U+rVV10 (U = 1.7 eV on Mn)", "program": "dft", "known_error": "In our tests on 74 crystals, none a known magnet or with a U, 83 quadrupole couplings lay typically 10% from the measured ones, but small ones can be far off, and in four salts with nearly degenerate d orbitals Fe's Mössbauer splittings were mostly 1.6 to 3 times too large."}, "notes": ["The gradients are for atoms at rest. Vzz is the tensor's principal value of largest size. A coupling is the size of eQVzz/h, for the isotope's tabulated quadrupole moment Q (Stone, IAEA, INDC(NDS)-0833, 2021).", "We haven't compared a gradient at Fr with measurement, so the known error doesn't cover it.", "The gradients are those of the magnetic state, whose order, uneven filling of the orbitals or slight distortion can give a site a gradient or an asymmetry that the structure's symmetry forbids. Where it makes a site's atoms differ, the largest is given. An NQR line leaves out the hyperfine field of that order, which would split it.", "The values leave out spin–orbit coupling.", "The remaining notes are on the crystal's structure and ground state.", "Nearly all the compounds of Fr from which the hull is built are copies of like elements' compounds, so a missing competing phase is likelier than usual.", "In our tests on five chlorides and bromides, the gap in r²SCAN with a U was up to 1.5 eV too narrow.", "r²SCAN+U+rVV10 can choose the wrong magnetic order, or give one to a crystal that really has none."], "structure": {"cell": {"a": 10.704}, "sites": [["Fr", "8c", 0.25, 0.25, 0.25], ["Mn", "4a", 0, 0, 0], ["Br", "24e", 0.2326, 0, 0]], "relaxed_in": "r²SCAN+U+rVV10 (U = 1.7 eV on Mn)", "starting_structure": "a guess, made by putting other elements into another crystal's structure, with its cell estimated from like compounds, by learned potentials and a fit to DFT's volumes"}, "values": {"sites": {"Fr": {"Vzz_1e21_V_per_m2": 0.006, "asymmetry": 0.0}, "Mn": {"Vzz_1e21_V_per_m2": 0.0}, "Br": {"Vzz_1e21_V_per_m2": 42.7, "asymmetry": 0.0, "Vzz_axis": "along ⟨100⟩ (towards a neighbouring Mn)", "isotope": "79Br", "quadrupole_coupling_size_MHz": 319, "highest_NQR_line_MHz": 159}}}, "ground_state": {"method": "r²SCAN+U+rVV10", "program": "dft", "energy_above_hull_meV_per_atom": 34, "magnetic_order": "antiferromagnetic"}, "notes_on_the_results": {"notes": ["Among the atoms of Br, Vzz lies along 3 different directions.", "By Löwdin's projections, Br's p orbital along the axis of Vzz holds 1.58 electrons, and the two across it 1.94 each on average. These counts move charge from anions to cations, so they compare only between sites with like neighbours, and to about 0.03 electron. In our tests such counts followed large changes of a gradient, but not always those of about 10%."]}, "run_times": {"this_property": ["r²SCAN+U+rVV10 single point with electric field gradients (18 atoms, 64 k-points, spin-polarised): 31 s on 16 vCPUs (Intel Xeon).", "r²SCAN+U+rVV10 single point (18 atoms, 64 k-points, spin-polarised): 38 s on 16 vCPUs (Intel Xeon).", "Together these used 18 vCPU-minutes."]}}